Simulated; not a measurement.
{"formula": "Nd3Tl5", "space_group": "Cmcm", "property": "relaxed structure and formation energy", "method": {"name": "r²SCAN", "program": "our DFT code", "known_error": "On compounds of trivalent lanthanides with 4f in the core in our tests, it missed measured volumes by 1.5% and five formation enthalpies by 0.1 eV per atom on average. Its competing phases and elements may have used one too. Put on one zero, their energies agreed within 0.13 meV per atom in nine of ten, but about one magnetic run in fifty ended in another state."}, "notes": ["A learned potential took the relaxation's first steps, and DFT finished it. No distortion of lower symmetry was looked for, except any that an order of spins or orbitals brings, so the crystal may be unstable against one.", "The values with spin–orbit coupling rest on a further run, with no atom moved. All the others leave it out. In our tests on six compounds, our DFT code and VASP differed by 0.01 eV per atom on average in the coupling's effect on the formation energy. The coupling's change in the states at the Fermi level is from a coarse mesh of k-points, which in our tests left it up to 0.06 per eV per atom off.", "The hull is built from a list of measured and predicted phases of these elements, in the same method. Most of those were relaxed by a learned potential and then loosely by DFT, which in a few left the potential's cell as it was.", "The states at the Fermi level are averaged over about 0.1 eV.", "A label such as Nd1 counts that element's sites, in the structure's order.", "The formation energy is relative to double hcp Nd and hcp Tl.", "Our list of phases has no other structure of this formula, so none was compared.", "Nd is calculated as trivalent, with its 4f electrons held in the core, so their moment and levels are left out. Its PAW file is pslibrary's, regenerated with an added f projector that was set by agreement with VASP.", "Holding 4f in the core leaves false steps in formation energy from one lanthanide to the next. The energy above the hull mostly cancels these steps. A frozen 4f shell overstates the lanthanides' contraction. In our r²SCAN tests against measured cells, insulators' volumes were typically 2% too large with Pr or Nd and 1 to 2% too small with Dy to Tm, against 0.5% too large with Y, La or Lu.", "Its values with spin–orbit coupling are our DFT code's without it, plus the changes that VASP finds in r²SCAN, since our DFT code can't add it with our PAW files that hold 4f electrons in the core."], "values": {"formation_energy_eV_per_atom": -0.501, "energy_above_hull_meV_per_atom": 0, "band_gap_eV": 0.0, "states_at_fermi_level_per_eV_per_atom": 0.52, "unenhanced_sommerfeld_coefficient_mJ_per_K2_per_mol_of_atoms": 1.23, "density_g_per_cm3": 10.6, "volume_Å3_per_atom": 28.48, "magnetic_order_without_4f_moments": "none", "formation_energy_with_spin_orbit_eV_per_atom": -0.542, "band_gap_with_spin_orbit_eV": 0.0, "states_at_fermi_level_with_spin_orbit_per_eV_per_atom": 0.5, "dimensions_of_bonding": 3, "is_polar": false, "nearest_neighbours_Å": {"Tl–Tl": 3.13, "Nd–Tl": 3.17}, "neighbours": {"Nd1": "9 Tl at 3.17 to 3.56 Å", "Nd2": "10 Tl at 3.28 to 3.61 Å", "Tl1": "5 Nd (1 at 3.19 and 4 at 3.38 Å) and 6 Tl (2 at 3.24, 2 at 3.31 and 2 at 3.43 Å)", "Tl2": "4 Tl (2 at 3.13, 1 at 3.31 and 1 at 3.34 Å) and 6 Nd at 3.17 to 3.48 Å", "Tl3": "4 Tl (2 at 3.13, 1 at 3.24 and 1 at 3.43 Å) and 6 Nd at 3.23 to 3.61 Å"}, "lowest_mixture_of_other_formulas": [{"formula": "Nd3Tl4", "space_group": "R-3", "share_of_atoms": 0.7, "formation_energy_eV_per_atom": -0.5, "structure_is_from": "Alexandria"}, {"formula": "NdTl3", "space_group": "Pm-3m", "share_of_atoms": 0.3, "formation_energy_eV_per_atom": -0.392, "structure_is_from": "the Materials Project"}], "energy_above_that_mixture_meV_per_atom": -33}, "structure": {"cell": {"a": 10.274, "b": 8.334, "c": 10.644}, "sites": [["Nd", "4c", 0, 0.1266, 0.25], ["Nd", "8e", 0.2969, 0, 0], ["Tl", "4c", 0, 0.5098, 0.25], ["Tl", "8f", 0, 0.1928, 0.5433], ["Tl", "8g", 0.2161, 0.793, 0.25]], "relaxed_in": "r²SCAN", "before_relaxation": {"source": "a calculated one from the Materials Project", "space_group": "Cmcm", "cell": {"a": 10.282, "b": 8.359, "c": 10.627}, "sites": [["Nd", "4c", 0, 0.1271, 0.25], ["Nd", "8e", 0.297, 0, 0], ["Tl", "4c", 0, 0.5088, 0.25], ["Tl", "8f", 0, 0.1931, 0.544], ["Tl", "8g", 0.2163, 0.7919, 0.25]]}}, "notes_on_the_results": {"notes": ["No lower state came from starting with parallel or opposed spins."]}, "run_times": {"relaxation_and_ground_state": ["The learned potential PET-OMat, first guess at the structure, which DFT may not use (16 atoms): 8 s on 4 vCPUs (Intel Xeon).", "Our DFT code, r²SCAN single point, 2 runs (16 atoms): 19 s (96 k-points, light settings) and 36 s (32 k-points, spin-polarised) on 4 vCPUs (AMD EPYC).", "Our DFT code, r²SCAN single point, 9 runs: from 10 s to 28 s (both of those: 16 atoms, 96 k-points, spin-polarised, light settings) on 16 vCPUs, summing to 2.8 min.", "Our DFT code, r²SCAN relaxation (16 atoms, 96 k-points, 5 steps): 20 s on 16 vCPUs (AMD EPYC).", "Our DFT code, r²SCAN single point with band energies (16 atoms, 108 k-points, bands at 109 k-points): 23 s on 16 vCPUs (AMD EPYC)."]}}